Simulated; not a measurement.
{"formula": "BaTiOF4", "space_group": "Pbcm", "property": "electronic permittivity and Born charges", "method": {"name": "HSE06 perturbation theory, with the ions held, on the structure from r²SCAN", "program": "dft", "known_error": "In our tests of HSE06 on 19 crystals without moments, the electronic permittivity was typically 2% from the measured one, and at worst 35% too low."}, "notes": ["The indices and the reflectance, at normal incidence, hold well below the gap and above the vibrations, and the polarisability is by Clausius and Mossotti's relation. A single permittivity is a mean over directions, and the single index and the reflectance follow from the mean electronic permittivity. The principal indices are listed lowest first, and the birefringence is their spread.", "Tensors have x along a and y in the plane of a and b, and a Born tensor is that of the atom at its site's listed position, with a row for each direction of the field. An element's sites are numbered in the structure's order.", "The structure's stability wasn't tested in HSE06.", "The remaining notes are on the crystal's structure and ground state.", "In a wide-gap oxide of Ti, V, Nb, Ta, Mo or W, the gap in r²SCAN is typically 0 to 15% below the measured edge of absorption, by our tests."], "structure": {"cell": {"a": 5.152, "b": 13.741, "c": 5.532}, "sites": [["Ba", "4d", 0.2415, 0.0932, 0.25], ["Ti", "4d", 0.186, 0.8232, 0.25], ["O", "4c", 0.9533, 0.25, 0], ["F", "4d", 0.1023, 0.4134, 0.25], ["F", "4d", 0.4905, 0.2647, 0.25], ["F", "8e", 0.3188, 0.5816, 0.5126]], "relaxed_in": "r²SCAN", "starting_structure": "a measured one from the Crystallography Open Database"}, "values": {"electronic_permittivity": 2.85, "refractive_index": 1.69, "principal_refractive_indices": [1.611, 1.669, 1.782], "birefringence": 0.171, "reflectance_below_the_gap": 0.066, "electronic_polarisability_Å3_per_formula_unit": 8.92, "electronic_permittivity_tensor": [[2.6, 0, 0], [0, 2.79, 0], [0, 0, 3.18]], "born_charges_e": [{"site": "Ba", "mean": 2.77, "tensor": [[2.78, 0.01, 0], [0, 2.92, 0], [0, 0, 2.62]]}, {"site": "Ti", "mean": 4.95, "tensor": [[3.9, -0.02, 0], [0.37, 4.57, 0], [0, 0, 6.36]]}, {"site": "O", "mean": -2.5, "tensor": [[-1.3, 0, 0], [0, -1.98, -1.15], [0, -1.97, -4.23]]}, {"site": "F1", "mean": -1.31, "tensor": [[-1.33, -0.45, 0], [-0.52, -1.38, 0], [0, 0, -1.21]]}, {"site": "F2", "mean": -1.18, "tensor": [[-1.79, -0.63, 0], [-0.51, -0.99, 0], [0, 0, -0.75]]}, {"site": "F3", "mean": -1.37, "tensor": [[-1.13, 0.21, 0.35], [0.28, -1.57, -0.38], [0.42, -0.36, -1.4]]}]}, "ground_state": {"method": "r²SCAN", "program": "dft", "energy_above_hull_meV_per_atom": 0, "magnetic_order": "none"}, "run_times": {"this_property": ["HSE06 single point (28 atoms, 8 k-points): 21 s on 16 vCPUs (AMD EPYC).", "HSE06 DFPT permittivity and Born charges with their ground state (28 atoms, 8 k-points): 7.8 min on 16 vCPUs (AMD EPYC).", "Together these used 2.2 vCPU-hours."]}}